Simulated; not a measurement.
{"formula": "TiNb2Al", "space_group": "P4/mmm", "property": "relaxed structure and formation energy", "method": {"name": "r²SCAN", "program": "dft", "known_error": "On alloys and other crystals with few anions or none in our tests, it missed measured formation enthalpies by 0.05 eV per atom and volumes by 1.5% on average. Its competing phases and elements may have used any of our builds. Put on one zero, their energies agreed within 0.13 meV per atom in nine of ten, but about one magnetic run in fifty ended in another state."}, "notes": ["A learned potential took the relaxation's first steps, and DFT finished it. No distortion of lower symmetry was looked for, except any that an order of spins or orbitals brings, so the crystal may be unstable against one.", "The hull is built from a list of measured and predicted phases of these elements, in the same method. Most of those were relaxed by a learned potential and then loosely by DFT, which in a few left the potential's cell as it was.", "In our tests the cohesive energies of 22 transition metals missed by 0.4 eV per atom on average, and a compound carries its elements' errors in proportion.", "The states at the Fermi level are averaged over about 0.1 eV.", "The formation energy is relative to ω-Ti (lower in r²SCAN than its usual form), bcc Nb and fcc Al.", "Our list of phases has no other structure of this formula, so none was compared."], "caution": "Some of these results are doubtful; see the notes after them.", "values": {"formation_energy_eV_per_atom": -0.241, "energy_above_hull_meV_per_atom": 41, "cohesive_energy_eV_per_atom": 5.53, "band_gap_eV": 0.0, "states_at_fermi_level_per_eV_per_atom": 1.05, "unenhanced_sommerfeld_coefficient_mJ_per_K2_per_mol_of_atoms": 2.48, "density_g_per_cm3": 6.32, "volume_Å3_per_atom": 17.11, "magnetic_order": "none", "dimensions_of_bonding": 3, "is_polar": false, "nearest_neighbours_Å": {"Nb–Nb": 2.77, "Ti–Al": 2.77}, "neighbours": {"Ti": "4 Al at 2.77 Å and 8 Nb at 2.97 Å [cuboctahedron]", "Nb": "4 Nb at 2.77 Å, 4 Ti at 2.97 Å and 4 Al at 2.97 Å [cuboctahedron]", "Al": "4 Ti at 2.77 Å and 8 Nb at 2.97 Å [cuboctahedron]"}, "shortest_distances_of_other_pairs_Å": {"Ti–Ti": 3.91, "Al–Al": 3.91}, "lowest_mixture_of_other_formulas": [{"formula": "TiNbAl", "space_group": "P6_3/mmc", "share_of_atoms": 0.75, "formation_energy_eV_per_atom": -0.377, "structure_is_by_analogy": true}, {"formula": "Nb", "share_of_atoms": 0.25}], "energy_above_that_mixture_meV_per_atom": 41}, "structure": {"cell": {"a": 3.914, "c": 4.469}, "sites": [["Ti", "1a", 0, 0, 0], ["Nb", "2e", 0, 0.5, 0.5], ["Al", "1c", 0.5, 0.5, 0]], "relaxed_in": "r²SCAN", "before_relaxation": {"source": "a calculated one from the Alexandria database", "space_group": "P4/mmm", "cell": {"a": 3.938, "c": 4.458}, "sites": [["Ti", "1a", 0, 0, 0], ["Nb", "2e", 0, 0.5, 0.5], ["Al", "1c", 0.5, 0.5, 0]]}}, "notes_on_the_results": {"notes": ["In a separate calculation of its elastic constants at 0 K, a strain lowered the structure's energy, so it came out mechanically unstable. These values are for it undistorted.", "No lower state came from starting with parallel or opposed spins."]}, "run_times": {"relaxation_and_ground_state": ["The learned potential PET-MAD, first guess at the structure, which DFT may not use (4 atoms): 11 s on 4 vCPUs (Intel Xeon).", "r²SCAN single point, 16 runs: from 7 s (4 atoms, 490 k-points, light settings) to 28 s (8 atoms, 256 k-points, spin-polarised, light settings) on 4 vCPUs (Intel Xeon), summing to 4.4 min.", "r²SCAN relaxation (4 atoms, 588 k-points, 6 steps): 18 s on 4 vCPUs (Intel Xeon).", "r²SCAN relaxation (4 atoms, 2,880 k-points, 4 steps): 8 s on 16 vCPUs (Intel Xeon).", "r²SCAN single point with band energies (4 atoms, 588 k-points, bands at 273 k-points): 10 s on 4 vCPUs (Intel Xeon).", "Together these used 22 vCPU-minutes."]}}